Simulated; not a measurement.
{"what": "the F 1s, Ti 2p and N 1s XPS lines at a defect", "defect": "interstitial F", "place": "2.3 Å inside the electrode from interface 1", "stack": "monoclinic HfO₂(010) between TiN(001) electrodes", "series": ["XPS lines: Interstitial F, in a stack of monoclinic HfO₂(010) between TiN(001) electrodes, by its depth", "XPS lines: Interstitial F inside the electrode, for monoclinic HfO₂ between electrodes, by the electrode"], "model": "The clean cell has 288 atoms and an area of 107 Å², with sides of 10.6 and 10.7 Å. It repeats the electrode and the oxide with no vacuum, so it's a shorted capacitor with two interfaces, whose outer planes of metal are 21.5 Å apart. The electrode is 5 atomic planes of rock-salt TiN(001). It's strained by +2.5% and −3.0% in the plane, to fit the oxide, which has r²SCAN's lattice. The oxide has its exact formula, with no further oxygen for the electrode. From interface 1 to 2, its planes of 8 cations have 12, 12, 16, 16, 16, 16, 13 and 11 O atoms before, between and after them. The electrode has drawn O outwards, so that the oxide's outer layers are rebuilt and have O vacancies of their own. The learned potential PET-MAD annealed its faces from 2200 K, with springs that kept the electrode whole and the layers from mixing. r²SCAN took the lowest of 3 such stacks, tried 14 local disturbances on it (none of the last round lowered it by over 0.06 eV), and relaxed its atoms and period. It is one model, and a real interface has many structures. ", "method": "XPS binding energies by ΔSCF in VASP 6.6.1, with plane waves to 420 eV and PAW potentials, in the meta-GGA r²SCAN, the meta-GGA LAK and the GGA PBEsol, each self-consistent. A binding energy is the total energy with one core electron taken from one atom, less the ground state's, with the atoms held. The valence electrons relax about the hole. The hole is spherical and has no spin, and the other core electrons are frozen, so there are no multiplets, spin–orbit splittings, satellites or widths. The structures were relaxed beforehand in our DFT code's r²SCAN. The runs have the one k-point (¼, ¼, 0), 0.2 eV of Gaussian smearing and no spin. The electron goes to the Fermi level, so the cell stays neutral. The hole's periodic images are removed by this study's own model of a Gaussian charge between grounded plates, with the oxide's calculated optical permittivity. The metal's electrons screen the hole, partly on its own atom, whose gain is counted in the bands within about 1 eV of the Fermi level. Holes are made only in the metal and within about 5.5 Å of it, since in so small a cell a further one and its images can pull the oxide's conduction band down to the Fermi level. The defect has the lowest form that a search found near its site, from starts that were built by rule or proposed by learned potentials. It's named as it was built, and its bonds show what it became. Only a few of the added and near atoms have a hole. Most near ones were picked for a bond to an added atom or for the largest change of their potential in our DFT code, so they aren't typical. The Fermi level sets its charge. Its own images are removed by that model too, with the static permittivity and a charge that is fitted to the far atoms' levels. The PAW files are F, Hf_sv_GW, N, O and Ti_sv. Where mixing didn't settle, a run went on by direct minimisation, and any error from FEXCP is that first try's.", "known_errors": "Against measurements, this study's HSE06 values (r²SCAN's at metals) were off on average by 0.32 eV (28.4%) in 55 shifts of atoms at interfaces or defects (with the right sign in 50 of the 51 of 0.3 eV or more), 0.33 eV (12.1%) in 16 shifts between layers (with the right sign in 16 of the 16 of 0.3 eV or more) and 0.42 eV (42% of a typical shift of 1 eV) in 38 lines counted from another element's or from a metal's Fermi level. Our marks are 25% with nine right signs in ten for each of the first two groups, and 0.5 eV for the third. By those, the first misses. Without GeO₂'s values, whose miss led us to change Ge's PAW file, the first group was 0.29 eV (26.6%) off, and the first misses. 49 more measured values have no calculated one. A measured peak's assignment to a bonding is itself often inferred, and some were measured on another shell, as Ga's and Ge's 3d. As a test of the frozen core, HSE06's shifts between gas molecules were set against all-electron ΔSCF in PySCF: F 1s was, on average over 9 shifts, 0.05 eV (3%) off, mostly too large; Ti 2p was, in one shift, 0.29 eV (7%) too large; N 1s was, on average over 5 shifts, 0.07 eV (2%) off. The oxide's binding energies include this model's interface dipole, and are probably too high: against 18 measurements, such stacks' barriers for electrons in our DFT code's HSE06 were 0.8 eV off on average (25%) with oxidised interfaces and 1.3 eV (42%) with stoichiometric ones, mostly too low. In r²SCAN, in two stacks on Ru, a 4 × 4 mesh of k-points lowered the metal's line by 0.12 to 0.13 eV, which can be most of a metal atom's shift, and six of the oxide's by up to 0.06 eV (6% of a shift of 1 eV). In four stacks, twice the area moved eight of the oxide's lines by −0.07 to +0.12 eV. It raised most those whose hole draws part of an electron into the oxide, as happens where the barrier is low. ", "notes": ["With the defect, N81 lies 2.2 Å from its own site in the clean stack; the added F289 has taken the site of N81; 8 bonds beyond the defect's own atoms have formed or broken, so the changes include a rearrangement of the stack.", "The electrode has drawn O outwards, so that the oxide's outer layers are rebuilt and have O vacancies of their own. "], "conventions": "A shift is positive where the binding energy is higher, and counts from a layer's mean line in the clean stack: Ti 2p and N 1s from that of the electrode. A mean line is that of the layer's regular inner atoms, with their mean initial state and the mean screening of up to three of them. In the oxide they are those 3 to 5.5 Å from the metal, which screens them more than it would a thick film, and so unevenly that this zero is uncertain by a few tenths of an eV. A shift's initial-state part is that of the core's Kohn–Sham level in the ground state, and its final-state part is the rest, which comes from how the hole is screened. Each binding energy is calculated as a difference from the same line in a gas, and put on an absolute scale by the measured F 1s at 694.23 eV in HF (as given in Huang, J. Chem. Theory Comput., 20, 7990, 2024), Ti 2p₃/₂ at 465.4 eV in TiCl₄ (as given in Kahk, Faraday Discuss., 236, 364, 2022) and N 1s at 405.56 eV in NH₃ (as given in Huang, J. Chem. Theory Comput., 20, 7990, 2024). A shift uses no measured value. Bader charges are our DFT code's, in r²SCAN, without the hole. Atoms keep their numbers in the clean stack. A depth counts from the plane that divides two layers, which an interface's own atoms can lie on either side of. Added atoms follow the last. A change is an atom's binding energy with the defect, less its own in the clean stack. Places in Å count from the defect's centre, with z across the layers.", "mean_lines_of_the_clean_stack": [{"line": "Ti 2p", "layer": "electrode", "inner_atoms": 12, "of_which_a_hole_counts_in_the_mean": 1, "shift_eV": "the zero", "Ti 2p₃/₂ binding energy from the Fermi level, eV": {"r²SCAN": 455.09, "LAK": 454.97, "PBEsol": 455.52}, "standard_deviation_of_their_initial_state_shifts_in_PBEsol_eV": 0.02}, {"line": "N 1s", "layer": "electrode", "inner_atoms": 12, "of_which_a_hole_counts_in_the_mean": 1, "shift_eV": "the zero", "N 1s binding energy from the Fermi level, eV": {"r²SCAN": 397.03, "LAK": 396.97, "PBEsol": 397.26}, "standard_deviation_of_their_initial_state_shifts_in_PBEsol_eV": 0.03}], "the_same_atoms_in_the_clean_stack": [{"atom": "Ti86", "place": "2.1 Å into the electrode from the electrode's outer plane at interface 1", "bonds_angstrom": {"N75": 2.094, "N80": 2.095, "N81": 2.101, "N53": 2.122, "N74": 2.132, "N101": 2.211}, "bader_charge": 1.79, "Ti 2p shift, eV": {"r²SCAN": -0.18, "LAK": -0.19, "PBEsol": -0.16}, "parts_of_PBEsol's_shift_eV": {"initial_state": -0.15, "final_state": -0.01}, "Ti 2p₃/₂ binding energy from the Fermi level, eV": {"r²SCAN": 454.91, "LAK": 454.77, "PBEsol": 455.36}}, {"atom": "N81", "place": "2.1 Å into the electrode from the electrode's outer plane at interface 1", "bonds_angstrom": {"Ti93": 2.086, "Ti87": 2.086, "Ti86": 2.101, "Ti94": 2.102, "Ti65": 2.181, "Ti113": 2.229}, "bader_charge": -1.82, "N 1s shift, eV": {"r²SCAN": 0.03, "LAK": 0.02, "PBEsol": 0.03}, "parts_of_PBEsol's_shift_eV": {"initial_state": 0.02, "final_state": 0.01}, "N 1s binding energy from the Fermi level, eV": {"r²SCAN": 397.06, "LAK": 396.99, "PBEsol": 397.29}}], "with_the_defect": [{"place": "2.3 Å into the electrode from the electrode's outer plane at interface 1", "new_bonds_angstrom": {"Ti65–F289": 2.18, "N81–N101": 1.4, "N81–Ti105": 2.15, "N81–Ti112": 2.04, "Ti86–F289": 2.37, "Ti87–F289": 2.27, "Ti93–F289": 2.25, "Ti94–F289": 2.25}, "broken_bonds_angstrom": {"Ti65–N81": 4.33, "N81–Ti87": 3.12, "N81–Ti93": 3.28, "N81–Ti94": 4.16, "Ti86–N101": 2.94}, "atoms_with_a_hole": [{"atom": "F289", "which": "added", "place": "2.3 Å into the electrode from the electrode's outer plane at interface 1", "bonds_angstrom": {"Ti65": 2.181, "Ti94": 2.246, "Ti93": 2.25, "Ti87": 2.274, "Ti86": 2.367}, "bader_charge": -0.87, "F 1s binding energy from the Fermi level, eV": {"r²SCAN": 686.58, "LAK": 686.78, "PBEsol": 686.3}}, {"atom": "Ti86", "which": "bonded to the added F", "place": "2.2 Å into the electrode from the electrode's outer plane at interface 1", "bonds_angstrom": {"N74": 1.967, "N81": 2.0, "N53": 2.052, "N75": 2.085, "N80": 2.125, "F289": 2.367}, "bader_charge": 1.78, "Ti 2p shift, eV": {"r²SCAN": -0.32, "LAK": -0.34, "PBEsol": -0.32}, "parts_of_PBEsol's_shift_eV": {"initial_state": -0.39, "final_state": 0.07}, "Ti 2p₃/₂ binding energy from the Fermi level, eV": {"r²SCAN": 454.77, "LAK": 454.63, "PBEsol": 455.2}, "change_eV": {"r²SCAN": -0.14, "LAK": -0.15, "PBEsol": -0.16}, "parts_of_PBEsol's_change_eV": {"initial_state": -0.25, "final_state": 0.09}}, {"atom": "N81", "which": "2.4 Å from the defect's centre", "place": "0.4 Å into the electrode from the electrode's outer plane at interface 1", "bonds_angstrom": {"N101": 1.403, "Ti113": 1.986, "Ti86": 2.0, "Ti112": 2.038, "Ti105": 2.15}, "bader_charge": -1.07, "N 1s shift, eV": {"r²SCAN": 1.04, "LAK": 1.01, "PBEsol": 1.03}, "parts_of_PBEsol's_shift_eV": {"initial_state": 0.71, "final_state": 0.32}, "N 1s binding energy from the Fermi level, eV": {"r²SCAN": 398.08, "LAK": 397.98, "PBEsol": 398.29}, "change_eV": {"r²SCAN": 1.02, "LAK": 0.99, "PBEsol": 1.0}, "parts_of_PBEsol's_change_eV": {"initial_state": 0.69, "final_state": 0.31}}], "near_atoms_angstrom": {"F289": [0.0, 0.0, 0.0], "Ti65": [0.0, 0.06, -2.18], "Ti94": [-0.31, -2.22, 0.16], "Ti93": [2.21, -0.4, 0.17], "Ti87": [-2.21, 0.52, 0.18], "Ti86": [0.33, 2.34, 0.06], "N81": [0.2, 1.53, 1.89], "N61": [-0.31, -2.03, -1.94], "N82": [-2.34, -1.61, 0.14], "N60": [2.04, -0.35, -1.95], "N54": [-2.04, 0.48, -1.96], "Ti113": [-0.03, -0.17, 2.89], "N80": [2.36, 1.72, 0.15], "N53": [0.31, 2.15, -1.98], "N90": [1.75, -2.45, 0.16], "N109": [-0.3, -2.03, 2.26], "N108": [2.02, -0.39, 2.28]}, "PBEsol's initial-state changes of the near atoms' lines, with no hole, eV": {"Ti65 2p": -0.16, "Ti94 2p": -0.11, "Ti93 2p": -0.02, "Ti87 2p": -0.07, "Ti86 2p": -0.25, "N81 1s": 0.69, "N61 1s": 0.05, "N82 1s": -0.04, "N60 1s": 0.09, "N54 1s": 0.09, "Ti113 2p": -0.09, "N80 1s": -0.1, "N53 1s": 0.08, "N90 1s": 0.11, "N109 1s": 0.01, "N108 1s": -0.01}}], "agreement_of_the_functionals_on_the_changes": {"margin": 0.1, "all methods": {"on_each_atom's_sign": {"agree": 2, "disagree": 0}, "on_each_pair's_order": {"agree": 1, "disagree": 0}}, "LAK against r²SCAN": {"on_each_atom's_sign": {"agree": 2, "disagree": 0}, "on_each_pair's_order": {"agree": 1, "disagree": 0}, "mean_difference": -0.02, "mean_absolute_difference_as_percent_of_the_mean_size": 3.4, "mean_absolute_difference_in_changes_between_atoms_as_percent_of_their_mean_size": 1.7}, "PBEsol against r²SCAN": {"on_each_atom's_sign": {"agree": 2, "disagree": 0}, "on_each_pair's_order": {"agree": 1, "disagree": 0}, "mean_difference": -0.02, "mean_absolute_difference_as_percent_of_the_mean_size": 3.4, "mean_absolute_difference_in_changes_between_atoms_as_percent_of_their_mean_size": 0.0}}, "median minutes for one hole on 32 CPUs, with each functional starting from the last one's orbitals": {"PBEsol": 17.4, "r²SCAN": 15.2, "LAK": 20.0}, "run_times": ["single points of the ground state in VASP, in PBEsol, then r²SCAN, then LAK, 2 runs (288 to 289 atoms): 2,440 to 6,211 s each on 32 vCPUs (AMD EPYC).", "single points with a core hole in VASP, in PBEsol, then r²SCAN, then LAK, 7 runs (288 to 289 atoms): 2,179 to 18,322 s each on 32 vCPUs (AMD EPYC, Intel Xeon)."]}